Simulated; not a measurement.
{"formula": "CaCuAl", "space_group": "Pbcm", "property": "electric field gradients and quadrupole couplings", "method": {"name": "r²SCAN", "program": "dft", "known_error": "In our tests on 74 crystals, 83 quadrupole couplings of various elements lay typically 10% from the measured ones, and within 25% four times in five, though small ones can be far off."}, "notes": ["The gradients are for atoms at rest. Vzz is the tensor's principal value of largest size. A coupling is the size of eQVzz/h, for the isotope's tabulated quadrupole moment Q (Stone, IAEA, INDC(NDS)-0833, 2021)."], "caution": "Some of these results are doubtful; see the notes after them.", "values": {"sites": {"Ca": {"Vzz_1e21_V_per_m2": 1.54, "asymmetry": 0.93, "isotope": "43Ca", "quadrupole_coupling_size_MHz": 1.52, "highest_NQR_line_MHz": 0.296}, "Cu": {"Vzz_1e21_V_per_m2": 2.45, "asymmetry": 0.83, "Vzz_axis": "at 71° to its shortest bond (to Al)", "isotope": "63Cu", "quadrupole_coupling_size_MHz": 13.1, "highest_NQR_line_MHz": 7.24}, "Al": {"Vzz_1e21_V_per_m2": -1.27, "asymmetry": 0.8, "isotope": "27Al", "quadrupole_coupling_size_MHz": 4.51, "highest_NQR_line_MHz": 1.23}}}, "structure": {"cell": {"a": 5.675, "b": 7.847, "c": 5.375}, "sites": [["Ca", "4d", 0.1349, 0.1031, 0.25], ["Cu", "4d", 0.3867, 0.4695, 0.25], ["Al", "4c", 0.6238, 0.25, 0]], "relaxed_in": "r²SCAN", "starting_structure": "a calculated one, made by putting other elements into a structure from the Materials Project or the Crystallography Open Database and relaxing it with the learned potential PET-OMat"}, "ground_state": {"method": "r²SCAN", "program": "dft", "energy_above_hull_meV_per_atom": 25, "magnetic_order": "none"}, "notes_on_the_results": {"notes": ["By Löwdin's projections, Cu's d orbitals hold 9.73 electrons, and dxy + dx²−y² − (dxz + dyz)/2 − dz² is −0.05, with z along the axis of Vzz. These counts move charge from anions to cations, so they compare only between sites with like neighbours, and to about 0.03 electron. A positive imbalance makes Vzz more positive, but uneven p orbitals, which aren't counted, often outweigh it.", "At Ca and Al, a coarser mesh of k-points may change the gradient by up to a quarter, or by 0.04 × 10²¹ V/m² where it is small.", "Where the asymmetry is near 1, Vzz's sign and axis say little.", "The remaining notes are on the crystal's structure and ground state.", "Another structure of this formula, one built by analogy with a form of CaAuAl, in space group Pnma, lies 20 meV per atom below the crystal."]}, "run_times": {"this_property": ["r²SCAN single point with electric field gradients, 2 runs (12 atoms): 10 s (392 k-points) and 13 s (768 k-points) on 16 vCPUs (AMD EPYC).", "r²SCAN single point (12 atoms, 392 k-points): 12 s on 16 vCPUs (AMD EPYC).", "Together these used 9.3 vCPU-minutes."]}}